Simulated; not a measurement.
{"material": "Bi(0001) on B-ended ZrB₂(0001) (aluminium diboride structure)", "family": "metal films on borides", "design": {"metal": "Bi(0001)", "substrate": "ZrB2(0001):B"}, "interface": "Bi(0001) on B-ended ZrB₂(0001) (aluminium diboride structure)", "metal_structure": "α-arsenic", "model": "A clean film on a clean face, at 0 K. It is strained to a common cell with at least six of its atoms to a layer, and never to a smaller one or a multiple of that, even where the two lattices match, so it usually meets the face at many different sites. The work of adhesion is the work to part them, or twice the metal's surface energy if that is less. The contact angle follows from it by the Young–Dupré equation.", "method": "r²SCAN+rVV10 with PAW at 450 eV, in the DFT code. The learned potential PET-MAD searched for the face's reconstruction and the film's placing, and DFT relaxed the lowest that it found, with the ceramic's lower half held and the film's outer layers rigid. There is no dipole correction. The metal's surface energy is for the film's own strain, by r²SCAN+rVV10, with its own PAW datasets and a smooth cutoff centred on 330 eV. The crystal was strained in the plane as the film is, and its planes' spacing was relaxed. A slab of eight such planes, with one cell in the plane and so no room to reconstruct, was relaxed, and counted from that crystal. With no strain that method gives 0.31 J/m², against 0.31 at 450 eV in the DFT code. Each material's crystal, the ceramic's surface energy and an insulator's band edges were calculated once beforehand, and aren't among this design's timed runs. The crystals and edges are from the DFT code, and a surface energy whose method isn't given above is from the DFT code.", "check_against_measurements": {"summary": "The work of adhesion was compared with published wetting, mostly read at second hand (Samsonov 1973, Passerone 2006 and 2007, and others). Nearly all is of liquid drops, whose works were divided by 0.78, the median ratio of the liquids' measured tensions to the calculated surface energies. On 18 pairs, changes were 1.21 J/m² off, against 1.36 for predicting none. All 18 were calculated to wet fully, though 13 were measured at over 90°, perhaps on oxidised faces. Each value is then twice the metal's surface energy, whatever the substrate. With one disputed pair, Cu on TiB₂, the method is no better than predicting no change. The height is unchecked. Those pairs are all on TiB₂, ZrB₂ and HfB₂, so the other borides are unchecked, as are films of Sb, Bi and compounds.", "properties": {"work of adhesion": {"bar": "missed, with an error in a change of 1.21 J/m² where at most 0.45 was allowed, and 55% of signs right where 80% were needed", "least_change_taken_as_resolved": "1.3 J/m²"}}}, "warnings": ["There is no spin–orbit coupling, which weakens the bonds of metallic bismuth, and lowers the conduction edge of a compound of lead or bismuth."], "caution": "Some of these results are doubtful; see the notes after them.", "work_of_adhesion_J_per_m2": 0.48, "work_to_part_J_per_m2": 1.55, "work_to_part_before_sides_relax_J_per_m2": 2.17, "work_to_part_by_PET_MAD_J_per_m2": 0.57, "given_back_as_sides_relax_J_per_m2": {"film": 0.56, "ceramic": 0.06}, "contact_angle_degrees": 0, "metal_surface_energy_J_per_m2": 0.24, "ceramic_surface_energy_mean_of_both_faces_J_per_m2": 4.35, "first_layer_above_highest_ceramic_atom_angstrom": 2.19, "first_layer_to_nearest_ceramic_atom": {"Bi–B": {"least_angstrom": 2.46, "mean_angstrom": 2.5, "film_atoms": 7, "film_atoms_near_the_least": 7, "near_means_within_angstrom": 0.35}, "Bi–Zr": {"least_angstrom": 3.51, "mean_angstrom": 4.06, "film_atoms": 7, "film_atoms_near_the_least": 1, "near_means_within_angstrom": 0.35}}, "in_the_top_angstrom_of_a_cell_of_the_bare_face": "2 B", "area_angstrom2": 112.7, "film_principal_strains": [-0.0462, -0.0462], "angle_as_laid_between_film_shortest_in_plane_bond_and_face_shortest_repeat_degrees": 5.2, "k_mesh": [3, 3, 1], "crystals": ["Bi is indexed in R-3m, with a = 4.521 Å, c = 12.034 Å, as DFT relaxed it. It started from the Crystallography Open Database's entry 9009658, which PET-MAD relaxed first."], "structure_relaxed_by_PET_MAD": {"cell_angstrom": [[-11.074, 2.74, 0.0], [-7.91, -8.22, 0.0], [0.0, 0.0, 32.292]], "elements": ["B", "B", "B", "B", "B", "B", "B", "B", "B", "B", "B", "B", "B", "B", "B", "B", "B", "B", "B", "B", "B", "B", "B", "B", "B", "B", "Zr", "Zr", "Zr", "Zr", "Zr", "Zr", "Zr", "Zr", "Zr", "Zr", "Zr", "Zr", "Zr", "B", "B", "B", "B", "B", "B", "B", "B", "B", "B", "B", "B", "B", "B", "B", "B", "B", "B", "B", "B", "B", "B", "B", "B", "B", "B", "Zr", "Zr", "Zr", "Zr", "Zr", "Zr", "Zr", "Zr", "Zr", "Zr", "Zr", "Zr", "Zr", "B", "B", "B", "B", "B", "B", "B", "B", "B", "B", "B", "B", "B", "B", "B", "B", "B", "B", "B", "B", "B", "B", "B", "B", "B", "B", "Zr", "Zr", "Zr", "Zr", "Zr", "Zr", "Zr", "Zr", "Zr", "Zr", "Zr", "Zr", "Zr", "Bi", "Bi", "Bi", "Bi", "Bi", "Bi", "Bi", "Bi", "Bi", "Bi", "Bi", "Bi", "Bi", "Bi", "Bi", "Bi", "Bi", "Bi", "Bi", "Bi", "Bi", "Bi", "Bi", "Bi", "Bi", "Bi", "Bi", "Bi", "Bi", "Bi", "Bi", "Bi", "Bi", "Bi", "Bi", "Bi", "Bi", "Bi", "Bi", "Bi", "Bi", "Bi"], "positions_angstrom": [[-7.905, 0.934, 14.222], [-14.235, -4.556, 14.276], [-12.642, -1.83, 14.257], [-4.742, 0.92, 14.241], [-11.08, -4.576, 14.266], [-9.498, -1.827, 14.228], [-9.499, -7.307, 14.206], [-7.919, -4.573, 14.213], [-6.322, -1.823, 14.211], [-17.394, -4.553, 14.22], [-4.731, -4.573, 14.24], [-3.146, -1.833, 14.217], [-11.064, 0.911, 14.201], [-14.239, -6.413, 14.231], [-12.648, -3.648, 14.231], [-11.052, -0.903, 14.218], [-11.068, -6.41, 14.215], [-9.473, -3.645, 14.239], [-7.9, -0.912, 14.253], [-7.913, -6.381, 14.205], [-6.335, -3.644, 14.26], [-4.745, -0.924, 14.241], [-15.836, -3.638, 14.222], [-14.243, -0.902, 14.23], [-1.58, -0.918, 14.195], [-9.483, 1.83, 14.203], [-15.811, -5.468, 12.527], [-14.234, -2.738, 12.544], [-12.649, -0.008, 12.519], [-12.657, -5.48, 12.548], [-11.069, -2.74, 12.54], [-9.477, 0.002, 12.518], [-9.499, -5.474, 12.52], [-7.908, -2.737, 12.534], [-6.325, 0.001, 12.531], [-6.329, -5.467, 12.519], [-4.744, -2.742, 12.534], [-3.169, -0.006, 12.518], [-11.071, 2.744, 12.482], [-7.905, 0.916, 10.731], [-14.234, -4.564, 10.741], [-12.653, -1.829, 10.738], [-4.746, 0.916, 10.736], [-11.076, -4.565, 10.739], [-9.49, -1.827, 10.734], [-9.494, -7.304, 10.728], [-7.91, -4.563, 10.73], [-6.326, -1.826, 10.732], [-17.396, -4.562, 10.729], [-4.742, -4.566, 10.735], [-3.163, -1.829, 10.73], [-11.07, 0.911, 10.728], [-14.234, -6.393, 10.736], [-12.654, -3.654, 10.737], [-11.07, -0.916, 10.732], [-11.076, -6.393, 10.732], [-9.491, -3.651, 10.735], [-7.906, -0.914, 10.736], [-7.91, -6.388, 10.728], [-6.327, -3.651, 10.736], [-4.746, -0.916, 10.734], [-15.816, -3.65, 10.732], [-14.237, -0.916, 10.735], [-1.583, -0.916, 10.727], [-9.485, 1.827, 10.728], [-15.82, -5.48, 8.962], [-14.238, -2.74, 8.962], [-12.656, -0.0, 8.962], [-12.656, -5.48, 8.962], [-11.074, -2.74, 8.962], [-9.492, 0.0, 8.962], [-9.492, -5.48, 8.962], [-7.91, -2.74, 8.962], [-6.328, -0.0, 8.962], [-6.328, -5.48, 8.962], [-4.746, -2.74, 8.962], [-3.164, -0.0, 8.962], [0.0, 0.0, 8.962], [-7.91, 0.914, 7.189], [-14.237, -4.566, 7.189], [-12.655, -1.826, 7.189], [-4.746, 0.914, 7.189], [-11.074, -4.566, 7.189], [-9.492, -1.826, 7.189], [-9.492, -7.306, 7.189], [-7.91, -4.566, 7.189], [-6.328, -1.826, 7.189], [-17.401, -4.566, 7.189], [-4.746, -4.566, 7.189], [-3.164, -1.826, 7.189], [-11.074, 0.914, 7.189], [-14.238, -6.394, 7.189], [-12.656, -3.654, 7.189], [-11.074, -0.914, 7.189], [-11.074, -6.394, 7.189], [-9.493, -3.654, 7.189], [-7.911, -0.914, 7.189], [-7.911, -6.394, 7.189], [-6.329, -3.654, 7.189], [-4.747, -0.914, 7.189], [-15.82, -3.654, 7.189], [-14.238, -0.914, 7.189], [-1.583, -0.914, 7.189], [-9.493, 1.826, 7.189], [-15.82, -5.48, 5.5], [-14.238, -2.74, 5.5], [-12.656, -0.0, 5.5], [-12.656, -5.48, 5.5], [-11.074, -2.74, 5.5], [-9.492, -0.0, 5.5], [-9.492, -5.48, 5.5], [-7.91, -2.74, 5.5], [-6.328, -0.0, 5.5], [-6.328, -5.48, 5.5], [-4.746, -2.74, 5.5], [-3.164, 0.0, 5.5], [-0.0, -0.0, 5.5], [-14.624, -4.956, 16.685], [-18.939, -5.42, 16.218], [-20.691, -9.163, 16.642], [-23.152, -5.736, 16.658], [-24.984, -9.651, 16.682], [-27.465, -6.071, 16.676], [-21.32, -1.807, 16.656], [-22.644, -10.657, 18.398], [-19.054, -3.062, 18.388], [-20.852, -6.667, 18.579], [-23.415, -3.222, 18.407], [-25.208, -7.134, 18.387], [-16.78, -6.284, 18.466], [-29.529, -7.567, 18.393], [-12.554, -3.49, 21.168], [-16.847, -3.882, 21.168], [-18.655, -7.796, 21.168], [-21.141, -4.273, 21.168], [-22.949, -8.188, 21.168], [-25.435, -4.665, 21.168], [-27.243, -8.579, 21.168], [-14.588, -4.926, 22.781], [-18.881, -5.317, 22.781], [-20.689, -9.232, 22.781], [-23.175, -5.709, 22.781], [-24.983, -9.623, 22.781], [-27.469, -6.1, 22.781], [-21.367, -1.794, 22.781], [-22.723, -10.667, 25.179], [-19.107, -2.838, 25.179], [-20.915, -6.752, 25.179], [-23.401, -3.23, 25.179], [-25.209, -7.144, 25.179], [-16.621, -6.361, 25.179], [-29.503, -7.535, 25.179], [-12.554, -3.49, 26.792], [-16.847, -3.882, 26.792], [-18.655, -7.796, 26.792], [-21.141, -4.273, 26.792], [-22.949, -8.188, 26.792], [-25.435, -4.665, 26.792], [-27.243, -8.579, 26.792]]}, "structure_relaxed_by_DFT": {"cell_angstrom": [[-11.074, 2.74, 0.0], [-7.91, -8.22, 0.0], [0.0, 0.0, 32.292]], "elements": ["B", "B", "B", "B", "B", "B", "B", "B", "B", "B", "B", "B", "B", "B", "B", "B", "B", "B", "B", "B", "B", "B", "B", "B", "B", "B", "Zr", "Zr", "Zr", "Zr", "Zr", "Zr", "Zr", "Zr", "Zr", "Zr", "Zr", "Zr", "Zr", "B", "B", "B", "B", "B", "B", "B", "B", "B", "B", "B", "B", "B", "B", "B", "B", "B", "B", "B", "B", "B", "B", "B", "B", "B", "B", "Zr", "Zr", "Zr", "Zr", "Zr", "Zr", "Zr", "Zr", "Zr", "Zr", "Zr", "Zr", "Zr", "B", "B", "B", "B", "B", "B", "B", "B", "B", "B", "B", "B", "B", "B", "B", "B", "B", "B", "B", "B", "B", "B", "B", "B", "B", "B", "Zr", "Zr", "Zr", "Zr", "Zr", "Zr", "Zr", "Zr", "Zr", "Zr", "Zr", "Zr", "Zr", "Bi", "Bi", "Bi", "Bi", "Bi", "Bi", "Bi", "Bi", "Bi", "Bi", "Bi", "Bi", "Bi", "Bi", "Bi", "Bi", "Bi", "Bi", "Bi", "Bi", "Bi", "Bi", "Bi", "Bi", "Bi", "Bi", "Bi", "Bi", "Bi", "Bi", "Bi", "Bi", "Bi", "Bi", "Bi", "Bi", "Bi", "Bi", "Bi", "Bi", "Bi", "Bi"], "positions_angstrom": [[-7.901, 0.932, 14.225], [-14.225, -4.546, 14.244], [-12.644, -1.846, 14.247], [-4.746, 0.913, 14.272], [-11.096, -4.566, 14.249], [-9.491, -1.822, 14.271], [-9.515, -7.298, 14.18], [-7.928, -4.567, 14.225], [-6.326, -1.826, 14.195], [-17.383, -4.549, 14.181], [-4.746, -4.567, 14.273], [-3.154, -1.84, 14.224], [-11.069, 0.892, 14.178], [-14.244, -6.397, 14.241], [-12.654, -3.652, 14.221], [-11.058, -0.907, 14.226], [-11.076, -6.408, 14.225], [-9.483, -3.652, 14.242], [-7.886, -0.914, 14.228], [-7.915, -6.37, 14.176], [-6.338, -3.631, 14.229], [-4.758, -0.933, 14.226], [-15.831, -3.64, 14.227], [-14.239, -0.906, 14.241], [-1.597, -0.927, 14.173], [-9.471, 1.824, 14.173], [-15.805, -5.468, 12.507], [-14.236, -2.738, 12.542], [-12.654, -0.016, 12.506], [-12.657, -5.48, 12.544], [-11.073, -2.74, 12.542], [-9.476, -0.006, 12.511], [-9.507, -5.471, 12.507], [-7.909, -2.738, 12.528], [-6.327, -0.0, 12.528], [-6.328, -5.461, 12.513], [-4.747, -2.74, 12.527], [-3.179, -0.008, 12.51], [-11.074, 2.742, 12.469], [-7.907, 0.915, 10.73], [-14.234, -4.565, 10.743], [-12.656, -1.831, 10.743], [-4.746, 0.917, 10.739], [-11.077, -4.564, 10.744], [-9.494, -1.828, 10.738], [-9.496, -7.305, 10.729], [-7.912, -4.564, 10.731], [-6.328, -1.826, 10.732], [-17.398, -4.563, 10.73], [-4.743, -4.567, 10.738], [-3.165, -1.829, 10.73], [-11.072, 0.91, 10.729], [-14.236, -6.393, 10.737], [-12.656, -3.653, 10.737], [-11.072, -0.917, 10.73], [-11.078, -6.392, 10.729], [-9.492, -3.651, 10.738], [-7.908, -0.914, 10.743], [-7.91, -6.388, 10.728], [-6.328, -3.651, 10.743], [-4.748, -0.914, 10.742], [-15.817, -3.65, 10.73], [-14.239, -0.914, 10.738], [-1.585, -0.916, 10.727], [-9.488, 1.826, 10.727], [-15.82, -5.48, 8.962], [-14.238, -2.74, 8.962], [-12.656, 0.0, 8.962], [-12.656, -5.48, 8.962], [-11.074, -2.74, 8.962], [-9.492, 0.0, 8.962], [-9.492, -5.48, 8.962], [-7.91, -2.74, 8.962], [-6.328, 0.0, 8.962], [-6.328, -5.48, 8.962], [-4.746, -2.74, 8.962], [-3.164, 0.0, 8.962], [0.0, 0.0, 8.962], [-7.91, 0.914, 7.189], [-14.237, -4.566, 7.189], [-12.655, -1.826, 7.189], [-4.746, 0.914, 7.189], [-11.074, -4.566, 7.189], [-9.492, -1.826, 7.189], [-9.492, -7.306, 7.189], [-7.91, -4.566, 7.189], [-6.328, -1.826, 7.189], [-17.401, -4.566, 7.189], [-4.746, -4.566, 7.189], [-3.164, -1.826, 7.189], [-11.074, 0.914, 7.189], [-14.238, -6.394, 7.189], [-12.656, -3.654, 7.189], [-11.074, -0.914, 7.189], [-11.074, -6.394, 7.189], [-9.493, -3.654, 7.189], [-7.911, -0.914, 7.189], [-7.911, -6.394, 7.189], [-6.329, -3.654, 7.189], [-4.747, -0.914, 7.189], [-15.82, -3.654, 7.189], [-14.238, -0.914, 7.189], [-1.583, -0.914, 7.189], [-9.493, 1.826, 7.189], [-15.82, -5.48, 5.5], [-14.238, -2.74, 5.5], [-12.656, 0.0, 5.5], [-12.656, -5.48, 5.5], [-11.074, -2.74, 5.5], [-9.492, 0.0, 5.5], [-9.492, -5.48, 5.5], [-7.91, -2.74, 5.5], [-6.328, 0.0, 5.5], [-6.328, -5.48, 5.5], [-4.746, -2.74, 5.5], [-3.164, 0.0, 5.5], [-0.0, 0.0, 5.5], [-14.884, -5.152, 16.534], [-18.977, -5.473, 15.982], [-20.757, -9.084, 16.513], [-23.112, -5.699, 16.56], [-25.04, -9.916, 16.586], [-27.746, -6.152, 16.562], [-21.23, -2.073, 16.533], [-22.531, -10.779, 18.293], [-19.027, -3.569, 18.665], [-20.524, -6.42, 18.705], [-23.612, -3.122, 18.319], [-25.304, -7.238, 18.094], [-17.27, -6.249, 18.667], [-29.729, -7.902, 18.292], [-12.607, -3.567, 21.188], [-16.9, -3.958, 21.188], [-18.708, -7.872, 21.188], [-21.194, -4.349, 21.188], [-23.002, -8.264, 21.188], [-25.488, -4.741, 21.188], [-27.296, -8.655, 21.188], [-14.641, -5.002, 22.801], [-18.934, -5.393, 22.801], [-20.742, -9.308, 22.801], [-23.228, -5.785, 22.801], [-25.036, -9.699, 22.801], [-27.522, -6.176, 22.801], [-21.42, -1.87, 22.801], [-22.776, -10.743, 25.199], [-19.16, -2.914, 25.199], [-20.968, -6.828, 25.199], [-23.454, -3.306, 25.199], [-25.262, -7.22, 25.199], [-16.674, -6.437, 25.199], [-29.556, -7.611, 25.199], [-12.607, -3.567, 26.812], [-16.9, -3.958, 26.812], [-18.708, -7.872, 26.812], [-21.194, -4.349, 26.812], [-23.002, -8.264, 26.812], [-25.488, -4.741, 26.812], [-27.296, -8.655, 26.812]]}, "work_of_adhesion_is_capped": "The calculated work to part is larger than the metal's own work of cohesion, so the work of adhesion is the latter. The work to part is the interface's, and a margin of under about 0.1 J/m² doesn't settle which would break first.", "notes_on_the_results": {"warnings": ["To fit the cell, the film's area is reduced by over 5%. The metal's surface energy is that strained film's. The comparison with measurements used unstrained ones, so it doesn't test this one.", "The work to part, the contact angle and any cap on the work of adhesion are the strained film's too. A thick film or a drop would shed the strain, and its values would need a less strained cell."]}, "run_times": ["search of a film's placings with PET-MAD (159 atoms): 95 s on 16 vCPUs (Intel Xeon).", "r²SCAN+rVV10 relaxation of a slab, 5 runs (42 to 159 atoms): 49 to 1,448 s each on 16 vCPUs (AMD EPYC, Intel Xeon).", "r²SCAN+rVV10 relaxation of a metal's crystal and slab, 2 runs (2 atoms): 14 to 25 s each on 16 vCPUs (AMD EPYC)."]}